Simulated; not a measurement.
{"formula": "Ba4Pd3Ge", "space_group": "Pmm2", "property": "optical response and colour of a metal", "method": {"name": "r²SCAN", "program": "dft", "known_error": "In our tests on 21 metals, its reflectance near 633 nm missed the measured one by 4 percentage points in the median, but by 19 to 28 in copper, TiN and AuAl₂, and in an earlier test by 38 in VN."}, "notes": ["The spectrum is that of independent particles, without local fields or spin–orbit coupling. The free electrons' damping isn't calculated, but taken as 0.1 eV. The transitions between bands are smeared by 0.1 eV, and their lifetimes, which would smooth peaks and dips, are left out.", "A reflectance is a flat surface's at normal incidence, and the colour is that of its mirror reflection in daylight. They and ε are means over polarisations. The film is free-standing and has that mean ε, and the sunlight is AM1.5G. The sphere is far smaller than the wavelength, and a value for a range is a mean over photon energy. The dip is the lowest clear local minimum from 390 to 750 nm, and its place is only rough.", "The lowest plasmon is taken as the first energy at which ε₁ rises through zero with an ε₂ under 2, or under 5 if that zero is sharp. The strongest peak of energy loss can lie far higher."], "structure": {"cell": {"a": 4.741, "b": 4.705, "c": 11.392}, "sites": [["Ba", "1a", 0, 0, 0], ["Ba", "1b", 0, 0.5, 0.4986], ["Ba", "1c", 0.5, 0, 0.7113], ["Ba", "1d", 0.5, 0.5, 0.2201], ["Pd", "1a", 0, 0, 0.2953], ["Pd", "1b", 0, 0.5, 0.8145], ["Pd", "1c", 0.5, 0, 0.4237], ["Ge", "1d", 0.5, 0.5, 0.9041]], "relaxed_in": "r²SCAN", "starting_structure": "a calculated one from the Alexandria database"}, "values": {"unscreened_plasma_energy_of_free_electrons_eV": 2.08, "least_unscreened_plasma_energy_over_polarisations_eV": 1.14, "polarisation_of_plasmon_and_onset": "along a", "lowest_plasmon_eV": 6.51, "interband_onset_eV": null, "reflectance_percent": {"450 nm": 41, "550 nm": 43, "633 nm": 41, "650 nm": 41}, "permittivity_at_633_nm": {"ε1": 5.6, "ε2": 12}, "dip_in_reflectance": {"wavelength_nm": 470, "reflectance_percent": 40}, "interband_ε2": {"0.5 eV": 22, "0.75 eV": 18, "1 eV": 16, "1.25 eV": 14, "1.5 eV": 13, "2 eV": 12, "3 eV": 11, "5 eV": 4.4}, "colour_CIELAB": {"L*": 71, "a*": -1, "b*": 2, "C*": 2}, "sunlight_absorbed_by_an_opaque_piece_percent": 55, "daylight_through_a_10_nm_film_percent": 34, "width_of_hyperbolic_range_eV": 0.0, "absorption_of_a_small_sphere_in_water_um2_per_um3": {"400 to 700 nm": 18, "700 to 1350 nm": 7.1}, "mean_interband_ε2_from_800_to_2500_nm": 16}, "ground_state": {"method": "r²SCAN", "program": "dft", "energy_above_hull_meV_per_atom": 53, "magnetic_order": "none"}, "notes_on_the_results": {"notes": ["The free electrons' plasma energy is 2.08 eV (2.9 along a, 1.8 along b and 1.1 along c). The plasmon is given for light polarised along a, where the crystal conducts best. That polarisation's ε₁ first rises through zero at 1.85 eV, but with an ε₂ of 10 that is too damped to count as a plasmon. The lowest zero that is sharp, or has little loss, is the plasmon at 6.51 eV. By axis, the lowest plasmons are: 6.51 eV (a zero at 1.85 eV is too damped) along a, none under 8 eV (a zero at 0.62 eV is too damped) along b and none under 8 eV (a zero at 0.20 eV is too damped) along c.", "For light polarised along a, the ε₂ of the transitions between bands is already over 1 at 0.3 eV, the lowest energy that is looked at, so no onset is given. A clear window, in which it stays under 1 just above the plasmon, is looked for only where the plasmon lies under 5 eV.", "At 633 nm, by axis, ε is −0.11 + 10i along a, 8.3 + 11i along b and 8.4 + 14i along c. Depending on the polarisation, it reflects 43% along a, 38% along b and 43% along c, a contrast of 6 points by the unrounded values.", "The absorption of a small sphere of it in water has no strong, clear peak between 0.5 and 5 eV, but rises to 106 μm² per μm³ by 5 eV. The sphere's plasmon needs ε₁ near −3.5 and a small ε₂.", "From 0.3 eV, the lowest energy that is looked at, to 1.84 eV, ε₁ is negative for one polarisation and positive for another, and that is the widest of several such stretches. But to count as hyperbolic it has to be larger in size than ε₂ in both, and no such range is 0.05 eV wide. Within that stretch it comes nearest at 0.42 eV, where ε is −45 + 47i along a, −3.6 + 31i along b and 14 + 15i along c."]}, "run_times": {"this_property": ["r²SCAN single point with independent-particle optics (8 atoms, 252 k-points, 126-point k-mesh for the optics, 159 bands, k·p interpolation between the k-points): 2.9 min on 4 vCPUs (AMD EPYC)."]}}